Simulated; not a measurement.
{"material": "amorphous Si₆₀Al₃₂Zr₈ oxynitride with 51% N", "family": "silicate glasses and oxynitrides", "design": {"base": "Si", "second": "Al", "second_percent": 32, "third": "Zr", "third_percent": 8, "fourth": null, "fourth_percent": 0, "nitrogen": 51}, "nominal_atomic_percent": {"Al": 12.98, "N": 30.32, "O": 29.13, "Si": 24.33, "Zr": 3.24}, "method": "One cell of this glass, which learned potentials quenched from the melt and DFT then relaxed. One cell's values scatter about the glass's. Springs kept the hot anions from pairing. So fast a quench leaves more disorder than a real glass has, and the composition may really crystallise or unmix. VASP then calculated the cells in r²SCAN+rVV10 at one k-point, without spin. A cell counts as relaxed if no force is over 0.15 eV/Å. A learned potential proposes how the ions follow a strain or a field, and directions in which it slides are pinned. That can leave one cell's modulus a fifth too high. The moduli are Voigt's averages, an upper bound. Neighbours are counted within 1.32 times the cation's usual distance to its three nearest anions, and their means are over the cations. The mean bond length averages each kind of bond's median. The formation energy is from the elements' crystals and molecules, whose runs had their own cutoff and k-meshes, with no correction. The electrons' responses are plain r²SCAN's. The spectrum is of independent electrons on a finer mesh, with the empty bands raised by HSE06's shift. Tauc's line is fitted where α is 30,000 to 200,000 per cm, and no gap is given where it ends well below the cells' lowest transitions. The index is at 633 nm, from ε∞ in a finite field, with that spectrum's dispersion.", "check_against_measurements": {"summary": "Against measurements on dense films and bulk glasses of oxides and oxynitrides, this method's mean error, and its root-mean-square error in a change, were: density 1% low and 5% (45 cases); Young's modulus 18% low and 21% (29 cases); index 1% high and 3% (34 cases); dielectric constant κ 3% low and 37% (76 cases); Tauc gap 13% low and 23% (31 cases, and 1 with no value). Over amorphous materials of all sorts, they were 1% high and 2% for 50 bond lengths, and 1% high and 13% for 53 coordination numbers. No formation energy or thermal conductivity was compared.", "properties": {"density": {"bar": "met", "least_change_taken_as_resolved": "12%"}, "Young's modulus": {"bar": "missed, with an error in a change of 21% (23% among films), against a bar of 11% and 64% for predicting no change", "least_change_taken_as_resolved": "26%"}, "refractive index": {"bar": "missed, with an error in a change of 4.1% among films, against a bar of 3.5% and 19% for predicting no change", "least_change_taken_as_resolved": "7%"}, "dielectric constant κ": {"bar": "missed, with an error in a change of 37% (45% among films), against a bar of 15% and 90% for predicting no change", "least_change_taken_as_resolved": "45%"}, "Tauc gap": {"bar": "missed, with an error in a change of 23%, against a bar of 9% and 39% for predicting no change", "least_change_taken_as_resolved": "26%"}, "mean bond length": {"bar": "missed, with an error in a change of 2.7% among films, against a bar of 2% and 22% for predicting no change", "least_change_taken_as_resolved": "4%"}, "mean coordination number": {"bar": "missed, with an error in a change of 13% (15% among films), against a bar of 10% and 69% for predicting no change", "least_change_taken_as_resolved": "17%"}}}, "atoms_in_the_cell": {"Al": 13, "N": 31, "O": 29, "Si": 25, "Zr": 3}, "density_g_per_cm3": 3.189, "youngs_modulus_gpa": 194.56, "mean_coordination": 4.22, "mean_bond_length_angstrom": 1.81, "formation_energy_ev_per_atom": -2.048, "static_dielectric_constant": 8.622, "refractive_index": 1.901, "tauc_gap_ev": 3.877, "bulk_modulus_gpa": 138.313, "shear_modulus_gpa": 76.867, "electronic_dielectric_constant": 3.518, "hse06_gap_between_levels_at_gamma_ev": 3.908, "failures": [], "structure_from_the_learned_potential": {"cubic_cell_side_angstrom": 10.518, "positions_angstrom": {"Al": [[4.236, 6.337, 1.69], [5.455, 9.183, 9.575], [0.66, 0.263, 1.07], [3.422, 10.278, 6.498], [5.466, 3.66, 8.883], [7.351, 6.202, 1.748], [1.633, 1.569, 9.067], [0.403, 6.249, 8.496], [10.374, 5.873, 1.263], [8.347, 1.084, 2.454], [1.383, 7.702, 0.587], [6.038, 4.312, 3.849], [3.048, 9.576, 1.014]], "N": [[4.485, 8.805, 6.156], [1.013, 4.722, 7.611], [1.681, 5.917, 4.481], [5.838, 6.876, 0.862], [4.728, 10.162, 0.538], [6.182, 10.49, 8.584], [8.091, 7.908, 2.399], [7.302, 0.775, 6.218], [1.167, 5.982, 10.204], [9.117, 6.299, 8.649], [3.574, 4.481, 8.918], [6.745, 4.556, 5.43], [2.558, 8.58, 4.153], [4.817, 5.006, 2.831], [8.682, 2.517, 1.32], [6.607, 0.522, 2.783], [4.549, 7.554, 9.001], [9.573, 10.323, 1.835], [1.54, 9.442, 10.386], [3.392, 4.269, 6.12], [2.54, 3.378, 3.382], [3.141, 4.854, 1.112], [9.071, 4.472, 6.342], [4.468, 2.205, 1.85], [2.017, 0.01, 2.252], [1.961, 0.567, 5.437], [6.575, 5.068, 9.324], [8.497, 9.228, 7.804], [0.88, 0.24, 8.049], [7.615, 9.451, 0.169], [10.356, 4.529, 2.633]], "O": [[6.93, 7.688, 9.088], [10.394, 8.157, 4.157], [5.394, 2.308, 9.929], [8.565, 6.375, 4.445], [0.844, 3.49, 5.119], [5.136, 8.404, 3.34], [9.848, 10.442, 5.738], [5.36, 2.608, 4.27], [8.646, 5.555, 0.636], [10.014, 7.802, 0.549], [2.301, 2.444, 7.651], [8.002, 8.942, 4.969], [8.569, 2.501, 3.819], [4.29, 6.536, 4.861], [4.472, 1.127, 6.708], [0.769, 7.923, 8.172], [3.164, 7.775, 1.209], [1.004, 6.977, 2.219], [8.598, 1.105, 9.359], [2.87, 6.731, 6.949], [2.946, 9.295, 7.976], [3.997, 0.513, 3.988], [10.217, 2.205, 6.796], [2.938, 1.412, 10.184], [9.068, 3.654, 9.412], [6.276, 2.708, 7.545], [7.506, 4.632, 2.699], [7.517, 6.891, 6.68], [0.359, 1.78, 10.39]], "Si": [[3.856, 7.905, 7.499], [9.251, 2.271, 10.28], [8.875, 3.63, 2.593], [2.597, 5.061, 10.146], [1.171, 4.377, 3.755], [7.801, 10.224, 9.133], [5.213, 1.384, 3.154], [0.051, 3.818, 6.545], [0.485, 0.743, 6.485], [1.374, 9.297, 8.679], [8.35, 9.966, 6.205], [5.849, 6.598, 9.674], [4.428, 1.425, 0.31], [4.209, 8.132, 4.625], [8.946, 8.886, 1.163], [3.034, 5.819, 5.569], [1.288, 7.443, 3.779], [8.156, 7.549, 8.017], [2.426, 10.31, 3.841], [7.975, 5.633, 5.768], [6.019, 1.059, 7.304], [3.78, 3.785, 2.255], [8.788, 7.91, 4.008], [2.59, 4.057, 7.606], [8.308, 5.102, 9.535]], "Zr": [[6.243, 9.225, 1.9], [7.792, 2.858, 5.882], [3.181, 2.478, 5.15]]}}, "structure_relaxed_by_dft": {"cubic_cell_side_angstrom": 10.502, "positions_angstrom": {"Al": [[4.235, 6.339, 1.689], [5.461, 9.143, 9.547], [0.659, 0.267, 1.076], [3.406, 10.268, 6.504], [5.458, 3.649, 8.873], [7.327, 6.179, 1.752], [1.647, 1.572, 9.044], [0.395, 6.244, 8.477], [10.355, 5.87, 1.256], [8.34, 1.084, 2.453], [1.384, 7.686, 0.59], [6.037, 4.296, 3.849], [3.051, 9.562, 1.016]], "N": [[4.469, 8.8, 6.153], [1.01, 4.717, 7.6], [1.675, 5.903, 4.483], [5.831, 6.876, 0.856], [4.739, 10.138, 0.531], [6.169, 10.472, 8.57], [8.082, 7.888, 2.39], [7.284, 0.776, 6.205], [1.162, 5.971, 10.187], [9.091, 6.299, 8.632], [3.572, 4.455, 8.916], [6.72, 4.543, 5.441], [2.554, 8.562, 4.14], [4.838, 5.006, 2.812], [8.67, 2.511, 1.308], [6.598, 0.519, 2.781], [4.52, 7.517, 8.993], [9.562, 10.304, 1.838], [1.531, 9.432, 10.377], [3.406, 4.269, 6.119], [2.558, 3.379, 3.392], [3.129, 4.846, 1.118], [9.051, 4.469, 6.33], [4.457, 2.191, 1.851], [2.022, 0.025, 2.248], [1.951, 0.558, 5.431], [6.564, 5.061, 9.302], [8.483, 9.222, 7.788], [0.876, 0.246, 8.033], [7.613, 9.436, 0.163], [10.354, 4.517, 2.621]], "O": [[6.895, 7.695, 9.067], [10.375, 8.144, 4.157], [5.429, 2.312, 9.938], [8.543, 6.366, 4.446], [0.847, 3.478, 5.115], [5.125, 8.393, 3.329], [9.831, 10.427, 5.715], [5.341, 2.605, 4.272], [8.628, 5.542, 0.633], [10.006, 7.781, 0.554], [2.281, 2.448, 7.612], [7.981, 8.932, 4.957], [8.566, 2.484, 3.807], [4.29, 6.526, 4.852], [4.456, 1.134, 6.696], [0.76, 7.918, 8.151], [3.155, 7.761, 1.205], [1.003, 6.962, 2.221], [8.59, 1.116, 9.329], [2.855, 6.726, 6.934], [2.941, 9.281, 7.979], [3.991, 0.502, 3.995], [10.177, 2.199, 6.776], [2.967, 1.406, 10.136], [9.08, 3.662, 9.392], [6.262, 2.705, 7.535], [7.506, 4.621, 2.707], [7.479, 6.887, 6.674], [0.371, 1.78, 10.374]], "Si": [[3.843, 7.892, 7.493], [9.245, 2.275, 10.257], [8.872, 3.621, 2.581], [2.591, 5.051, 10.135], [1.182, 4.365, 3.747], [7.791, 10.216, 9.118], [5.201, 1.377, 3.159], [0.041, 3.814, 6.536], [0.479, 0.743, 6.469], [1.366, 9.29, 8.671], [8.333, 9.956, 6.192], [5.834, 6.58, 9.661], [4.447, 1.417, 0.308], [4.204, 8.124, 4.626], [8.937, 8.872, 1.155], [3.033, 5.809, 5.56], [1.287, 7.426, 3.781], [8.132, 7.548, 8.003], [2.42, 10.29, 3.835], [7.948, 5.624, 5.768], [6.005, 1.056, 7.295], [3.788, 3.782, 2.253], [8.768, 7.898, 3.999], [2.59, 4.062, 7.594], [8.293, 5.098, 9.514]], "Zr": [[6.237, 9.217, 1.901], [7.779, 2.849, 5.875], [3.176, 2.477, 5.167]]}}, "run_times": ["melt and quench on the learned potential PET-MAD-S 1.6 (with VASP's single points, to correct its pressure), 6 runs (96 to 101 atoms): 6,443 to 6,773 s each on 4 vCPUs (AMD EPYC).", "r²SCAN+rVV10 relaxation in VASP, 6 runs (96 to 101 atoms): 178 to 308 s each on 16 vCPUs (AMD EPYC, Intel Xeon).", "r²SCAN response to a field in VASP, 4 runs (96 to 101 atoms): 464 to 1,075 s each on 16 vCPUs (AMD EPYC, Intel Xeon).", "r²SCAN+rVV10 force constants in VASP, 4 runs (96 to 101 atoms): 458 to 720 s each on 16 vCPUs (AMD EPYC, Intel Xeon).", "r²SCAN+rVV10 elastic constants in VASP, 6 runs (96 to 101 atoms): 455 to 1,204 s each on 16 vCPUs (AMD EPYC, Intel Xeon).", "HSE06 levels in VASP, 4 runs (96 to 101 atoms): 103 to 189 s each on 16 vCPUs (AMD EPYC, Intel Xeon).", "r²SCAN optical spectrum in VASP, 4 runs (96 to 101 atoms): 382 to 549 s each on 16 vCPUs (AMD EPYC, Intel Xeon)."]}